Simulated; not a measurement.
{"formula": "Mg2Au2Sn", "space_group": "P4/mbm", "property": "Mössbauer parameters", "of": {"nucleus": "119Sn"}, "method": {"name": "r²SCAN", "program": "dft", "known_error": "In our tests its isomer shifts missed 27 measured ones by 0.12 mm/s on average, and its splittings were typically a quarter off, and too large for tin(II)."}, "notes": ["The parameters are for atoms at rest. Velocities are for the γ ray of 23.87 keV.", "The isomer shift is against CaSnO₃ or SnO₂, from the density at the nucleus by a straight line that is fitted to the measured shifts of 27 sites. How well it ranks similar crystals hasn't been tested.", "Spin–orbit coupling is left out, which can move the gradients at and beside Au and Sn. In our tests it moved some heavy elements' by next to nothing, and Bi's in Bi₂Se₃ by over half."], "caution": "Some of these results are doubtful; see the notes after them.", "values": {"sites": {"Sn": {"isomer_shift_mm_per_s": 2.3, "quadrupole_splitting_mm_per_s": null}}}, "structure": {"cell": {"a": 7.747, "c": 3.249}, "sites": [["Mg", "4g", 0.1594, 0.6594, 0], ["Au", "4h", 0.3641, 0.8641, 0.5], ["Sn", "2b", 0, 0, 0.5]], "relaxed_in": "r²SCAN", "starting_structure": "a calculated one from the Alexandria database"}, "ground_state": {"method": "r²SCAN", "program": "dft", "energy_above_hull_meV_per_atom": 90, "magnetic_order": "none"}, "notes_on_the_results": {"notes": ["At Sn the quadrupole splitting comes out as 0.18 mm/s in size. That isn't given as a value, since a coarser mesh of k-points changes it by 0.05 mm/s."]}, "run_times": {"this_property": ["r²SCAN single point with electric field gradients, 2 runs (10 atoms): 11 s (2,106 k-points) and 13 s (980 k-points) on 16 vCPUs."]}}